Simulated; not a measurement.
{"formula": "SrV2O6", "space_group": "C222", "property": "spin–orbit splittings at the band edges", "method": {"name": "r²SCAN with spin–orbit coupling", "program": "dft", "known_error": "In our tests on 11 semiconductors with no atom heavier than tellurium, r²SCAN's split-off energies were typically 5% under the measured ones (in Carrier and Wei, arXiv:cond-mat/0403409), while its gaps are usually too narrow, and its spin splittings have had only one test against measurement (Sakano et al., arXiv:1205.3005)."}, "notes": ["The bands, and so the gap, were made self-consistent with spin–orbit coupling, with no atom moved.", "Coordinates of k are in the reciprocal axes of the conventional cell.", "The remaining notes are on the crystal's structure and ground state.", "In our tests on thirteen oxides of pentavalent V, the gap in r²SCAN was from 13% narrower than the measured one to 30% wider, and more often wider."], "structure": {"cell": {"a": 8.253, "b": 12.369, "c": 7.64}, "sites": [["Sr", "2a", 0, 0, 0], ["Sr", "4h", 0, 0.1708, 0.5], ["V", "4k", 0.25, 0.25, 0.9222], ["V", "8l", 0.184, 0.4298, 0.2598], ["O", "4j", 0, 0.5, 0.239], ["O", "8l", 0.0865, 0.2373, 0.8015], ["O", "8l", 0.1604, 0.0105, 0.7002], ["O", "8l", 0.1786, 0.3425, 0.4202], ["O", "8l", 0.2435, 0.3702, 0.0547]], "relaxed_in": "r²SCAN", "starting_structure": "a guess, made by putting other elements into another crystal's structure, and relaxing or resizing it with learned potentials"}, "values": {"r²SCAN_gap_without_the_coupling_eV": 3.19, "r²SCAN_gap_with_the_coupling_eV": 3.19, "valence_top_at": "Γ", "conduction_bottom_at": "zone-boundary point k = (0, 1, 0.5)", "valence_spin_splitting_meV": 0, "valence_spin_splitting_coefficient_α_eV_Å": "under 0.05", "conduction_spin_splitting_meV": 0, "conduction_spin_splitting_coefficient_α_eV_Å": "under 0.05"}, "ground_state": {"method": "r²SCAN", "program": "dft", "energy_above_hull_meV_per_atom": 0, "magnetic_order": "none"}, "notes_on_the_results": {"notes": ["Without the coupling, neither edge is a threefold level that lies clear of the other bands, so no split-off energy is given.", "Spins at the valence edge: the band's two branches lie within 1 meV of each other. Near Γ they have no splitting that is linear in k, or one with a coefficient under 0.05 eV Å.", "Spins at the conduction edge: the band's two branches lie within 1 meV of each other. Near the zone-boundary point k = (0, 1, 0.5) they have no splitting that is linear in k, or one with a coefficient under 0.05 eV Å."]}, "run_times": {"this_property": ["r²SCAN+SOC single point with band energies (27 atoms, 3×3×3 k-mesh, with a search for the band edges over many further k-points): 1.8 min on 16 vCPUs (AMD EPYC)."]}}